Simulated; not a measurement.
{"conductor": "Cu (fcc)", "space_group": "Fm-3m (225)", "shape": "a free-standing (100) film", "atoms_in_the_bare_cut's_repeat": "Cu4", "cover_on_the_upper_face": "F", "nominal_thickness_nm_at_r²SCAN's_lattice": 0.72, "series": ["The (100) films of Cu (fcc), with F on the upper face", "Covers on the 0.72 nm (100) film of Cu (fcc)"], "about": "The ballistic conductance counts the channels that are open along the current, with the atoms at rest. It's the most that this perfect periodic structure could pass, with ideal contacts, and isn't a resistivity: a real line conducts far less once it's longer than a mean free path, and roughness can scatter its surface's states most.", "method": "Plane-wave PAW DFT in VASP, in r²SCAN, PBEsol and RPBE, at 450 eV, with the datasets F and Cu, about 13 Å of vacuum and no dipole correction. The structure is r²SCAN's, and in PBEsol and RPBE it's scaled evenly to that method's own bulk volume, without being relaxed again. The self-consistent run, which gives the work function, has a Gaussian smearing of 0.06 eV, and k-points that span 96 Å or more. In its fixed potential we took the bands and their slopes at 506 k-points in r²SCAN, on a mesh that is 2 times as fine near the Fermi level. Our own script then continued each level linearly across its cell of that mesh, found the chemical potential at 300 K, and averaged the number of open channels over the electrons' energies. The bulk's values are calculated likewise, along the same direction. The nominal thickness is that of a layer that holds the conductor's atoms at the bulk's mean volume for an atom. The adsorption energy is over the bare film and half of a molecule of F2, at 0 K and with no zero-point energy, so a negative one binds. 1 fΩ m² is 10⁻¹⁵ Ω m², and one quantum is 77.5 µS.", "structure_found_by": "It's a flat cut through the crystal. It keeps r²SCAN's bulk lattice along its plane, in the shortest repeat. PBEsol relaxed all its atoms, both as cut and from a shaken start with no symmetry. The shaken one ended no lower, to within 4 meV, so r²SCAN then relaxed the other. Longer repeats and other packings weren't searched, so it needn't be the lowest form, and a real film might reconstruct or break up. One F atom in each 2 of those repeats was then set on the upper face at 6 places in turn, and the whole film was shaken and relaxed in PBEsol. Those ended up to 0.01 eV apart, and r²SCAN relaxed the lowest, in any symmetry that it nearly had and that cost it no energy. Other coverages, other orders and starts beneath the face weren't tried. The cover has one atom in every 2 repeats of the bare film, or 7.8 per nm². It's perfectly ordered, so it changes the bands but scatters nothing. Its atoms lie 3.6 Å apart, in rows that are 3.6 Å apart and run at 45° to [011] and 0° to [001]. r²SCAN's relaxation has 0.1 eV of smearing, and k-points that span 40 Å or more. With those it also tried a start with parallel moments and one with mixed signs. No moment of 0.1 μB stayed that lowers the cell by 3 meV, so the final runs start with no spin.", "tests": "Our sums gave free electrons' exact conductance within 1% in one, two and three dimensions, but they can miscount at a node or a small gap, usually upwards, unless the mesh there is very fine. Several metals' bulk conductances are within about 1% of those that a second code, our DFT code, gave by another method, and CoSi's and CuAl2's within 3%. A finer mesh moved most tested bulks' by at most about 1%. In seven films, of Cu, Ru, Mo, NiAl, MoP, CoSi and NbAs, a cutoff of 600 eV, 5 Å more vacuum, denser k-points or a finer mesh for the bands moved r²SCAN's conductance by at most 1.1%, its excess energy by 0.4% and its work function by 0.03 eV (0.7%). ", "lab_check": "The conductance hasn't been checked against measurements. The work functions missed our check, on 24 clean faces of ten elements, in films of 1.5 nm or more, against Derry, Kern and Worth's recommended values (as arXiv:1902.07811 quotes them). On average r²SCAN's were 0.28 eV (5.9%) off, PBEsol's 0.20 eV (4.2%) and RPBE's 0.41 eV (8.7%), mostly too low, where our mark was 5%. Their changes between faces were 38 to 43% off, against a mark of 35%, though about 89% had the right sign.", "results": {"r²SCAN": {"ballistic_conductance_along": {"[011]": {"in_quanta_of_2e2_over_h_per_nm_of_width": 5.81, "per_area_of_the_cross_section_per_fOhm_m2": 0.629, "the_bulk's_per_fOhm_m2": 1.17, "over_the_bulk's": 0.536, "over_the_bare_film's": 0.513, "quanta_with_the_chemical_potential_shifted_by_eV": {"-0.2": 7.36, "-0.1": 6.86, "+0.1": 5.23, "+0.2": 4.72}, "conductivity_over_the_bulk's_if_all_states_had_one_lifetime": 0.37}, "[001]": {"in_quanta_of_2e2_over_h_per_nm_of_width": 5.7, "per_area_of_the_cross_section_per_fOhm_m2": 0.618, "the_bulk's_per_fOhm_m2": 1.11, "over_the_bulk's": 0.558, "over_the_bare_film's": 0.551, "quanta_with_the_chemical_potential_shifted_by_eV": {"-0.2": 6.93, "-0.1": 6.57, "+0.1": 5.22, "+0.2": 4.77}, "conductivity_over_the_bulk's_if_all_states_had_one_lifetime": 0.365}}, "density_of_states_at_the_chemical_potential_per_eV_and_atom_of_the_conductor": 0.266, "the_bulk's_density_of_states": 0.282, "mean_of_the_two_faces'_work_functions_eV": 5.62, "adsorption_energy_eV_per_atom": -3.25}, "PBEsol": {"lengths_scaled_by": 0.9966, "ballistic_conductance_along": {"[011]": {"in_quanta_of_2e2_over_h_per_nm_of_width": 5.82, "per_area_of_the_cross_section_per_fOhm_m2": 0.633, "the_bulk's_per_fOhm_m2": 1.18, "over_the_bulk's": 0.535, "over_the_bare_film's": 0.513, "quanta_with_the_chemical_potential_shifted_by_eV": {"-0.2": 7.38, "-0.1": 7.04, "+0.1": 5.23, "+0.2": 4.73}, "conductivity_over_the_bulk's_if_all_states_had_one_lifetime": 0.368}, "[001]": {"in_quanta_of_2e2_over_h_per_nm_of_width": 5.74, "per_area_of_the_cross_section_per_fOhm_m2": 0.624, "the_bulk's_per_fOhm_m2": 1.12, "over_the_bulk's": 0.558, "over_the_bare_film's": 0.553, "quanta_with_the_chemical_potential_shifted_by_eV": {"-0.2": 6.95, "-0.1": 6.72, "+0.1": 5.25, "+0.2": 4.83}, "conductivity_over_the_bulk's_if_all_states_had_one_lifetime": 0.362}}, "density_of_states_at_the_chemical_potential_per_eV_and_atom_of_the_conductor": 0.286, "the_bulk's_density_of_states": 0.295, "mean_of_the_two_faces'_work_functions_eV": 5.62, "adsorption_energy_eV_per_atom": -2.98}, "RPBE": {"lengths_scaled_by": 1.0272, "ballistic_conductance_along": {"[011]": {"in_quanta_of_2e2_over_h_per_nm_of_width": 5.58, "per_area_of_the_cross_section_per_fOhm_m2": 0.589, "the_bulk's_per_fOhm_m2": 1.12, "over_the_bulk's": 0.526, "over_the_bare_film's": 0.522, "quanta_with_the_chemical_potential_shifted_by_eV": {"-0.2": 7.19, "-0.1": 6.67, "+0.1": 5.05, "+0.2": 4.62}, "conductivity_over_the_bulk's_if_all_states_had_one_lifetime": 0.368}, "[001]": {"in_quanta_of_2e2_over_h_per_nm_of_width": 5.46, "per_area_of_the_cross_section_per_fOhm_m2": 0.576, "the_bulk's_per_fOhm_m2": 1.05, "over_the_bulk's": 0.548, "over_the_bare_film's": 0.554, "quanta_with_the_chemical_potential_shifted_by_eV": {"-0.2": 6.93, "-0.1": 6.47, "+0.1": 5.02, "+0.2": 4.68}, "conductivity_over_the_bulk's_if_all_states_had_one_lifetime": 0.362}}, "density_of_states_at_the_chemical_potential_per_eV_and_atom_of_the_conductor": 0.279, "the_bulk's_density_of_states": 0.309, "mean_of_the_two_faces'_work_functions_eV": 5.45, "adsorption_energy_eV_per_atom": -2.76}}, "agreement_on_the_conductance_per_area": {"[011]": {"range_across_methods_as_percent_of_their_mean": 7, "it_is": "below the bulk's in every method"}, "[001]": {"range_across_methods_as_percent_of_their_mean": 8, "it_is": "below the bulk's in every method"}}, "inside_the_film": {"about": "In r²SCAN. The shares of the conductance along [011] weigh each state by its projections on the atoms' spheres, which favour d orbitals.", "layers": 4, "spacings_of_the_top_layers_in_the_bulk_and_here_A": [[1.788, 1.776], [1.788, 1.817], [1.788, 1.739]], "the_cover": {"atoms_per_nm2": 7.8, "height_over_the_conductor's_highest_atom_A": 1.41, "bonds_within_1.25_times_its_shortest_A": {"Cu": [1.93, 1.93]}, "percent_of_the_conductance": 2.8}, "percent_of_the_conductance_by_layer_from_the_top": [["Cu2", 25.1], ["Cu2", 22.5], ["Cu2", 25.3], ["Cu2", 24.3]]}, "structure_in_r²SCAN": {"repeat_A": [[2.5284, 2.5284, 0.0], [-2.5284, 2.5284, 0.0]], "currents'_directions": {"[011]": [1.0, 0.0, 0.0], "[001]": [0.707, 0.707, 0.0]}, "atoms_A": [["Cu", 1.256, 1.409, 7.566], ["Cu", -0.005, 0.132, 9.305], ["Cu", 1.242, 1.409, 11.122], ["Cu", -0.017, 0.179, 12.898], ["Cu", 1.263, 3.937, 7.566], ["Cu", -0.005, 2.686, 9.305], ["Cu", 1.276, 3.937, 11.122], ["Cu", -0.017, 2.639, 12.898], ["F", 0.2, -1.119, 14.31]]}, "run_times": ["r²SCAN relaxation of a bulk crystal, in VASP (1 atoms): 18 s on 16 vCPUs (AMD EPYC).", "r²SCAN bands of a bulk crystal, in VASP (1 atoms): 175 s on 16 vCPUs (AMD EPYC).", "PBEsol relaxation of a bulk crystal, in VASP, 2 runs (1 atoms): 5 to 10 s each on 16 vCPUs (AMD EPYC).", "PBEsol bands of a bulk crystal, in VASP (1 atoms): 83 s on 16 vCPUs (AMD EPYC).", "RPBE relaxation of a bulk crystal, in VASP, 2 runs (1 atoms): 6 to 14 s each on 16 vCPUs (AMD EPYC).", "RPBE bands of a bulk crystal, in VASP (1 atoms): 78 s on 16 vCPUs (AMD EPYC).", "PBEsol relaxation of a film, in VASP, 9 runs (4 to 9 atoms): 23 to 1,770 s each on 16 vCPUs (AMD EPYC, Intel Xeon).", "r²SCAN relaxation of a film, in VASP, 2 runs (4 to 9 atoms): 87 to 700 s each on 16 vCPUs (AMD EPYC).", "r²SCAN single point of a film, in VASP, 5 runs (4 to 9 atoms): 113 to 346 s each on 16 vCPUs (AMD EPYC, Intel Xeon).", "r²SCAN bands of a film, in VASP, 2 runs (4 to 9 atoms): 590 to 3,160 s each on 16 vCPUs (AMD EPYC).", "r²SCAN single point of a bulk crystal, in VASP (1 atoms): 98 s on 16 vCPUs (AMD EPYC).", "PBEsol bands of a film, in VASP, 2 runs (4 to 9 atoms): 160 to 1,481 s each on 16 vCPUs (AMD EPYC).", "PBEsol single point of a bulk crystal, in VASP (1 atoms): 50 s on 16 vCPUs (AMD EPYC).", "RPBE bands of a film, in VASP, 2 runs (4 to 9 atoms): 184 to 1,713 s each on 16 vCPUs (AMD EPYC).", "RPBE single point of a bulk crystal, in VASP (1 atoms): 128 s on 16 vCPUs (AMD EPYC).", "r²SCAN relaxation of a molecule, in VASP, 2 runs (2 atoms): 22 to 31 s each on 16 vCPUs (AMD EPYC).", "r²SCAN single point of a molecule, in VASP (2 atoms): 42 s on 16 vCPUs (AMD EPYC).", "PBEsol single point of a film, in VASP (4 atoms): 72 s on 16 vCPUs (AMD EPYC).", "PBEsol relaxation of a molecule, in VASP, 2 runs (2 atoms): 6 to 47 s each on 16 vCPUs (AMD EPYC).", "PBEsol single point of a molecule, in VASP (2 atoms): 12 s on 16 vCPUs (AMD EPYC).", "RPBE single point of a film, in VASP (4 atoms): 84 s on 16 vCPUs (AMD EPYC).", "RPBE relaxation of a molecule, in VASP, 2 runs (2 atoms): 8 to 17 s each on 16 vCPUs (AMD EPYC).", "RPBE single point of a molecule, in VASP (2 atoms): 12 s on 16 vCPUs (AMD EPYC)."]}